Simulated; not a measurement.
{"formula": "Ca2Rh3IrP4", "space_group": "P-4m2", "property": "Bader charges", "method": {"name": "r²SCAN, with Bader's analysis of the density", "program": "our DFT code", "known_error": "In our tests on over 100 crystals, our DFT code's and VASP's mean charges of an element differed by 0.01 e in the median, and by about 0.3 e at most, in perchlorates, where our DFT code's match a calculation with all the electrons."}, "notes": ["Sites are numbered by element in the order of the structure's list, and are given only where an element's atoms differ by 0.05 e or more.", "A Bader charge is not an oxidation state: in a salt it's usually smaller, and in an alloy it also counts how the atoms share the space.", "Our own script averages the atoms' charges, and gives any maximum of the density on a bond between two like atoms of a non-metal or metalloid to those atoms.", "Electrons between the atoms, as in an electride, count as an atom's unless the density has a maximum there.", "The values leave out spin–orbit coupling."], "structure": {"cell": {"a": 4.091, "c": 9.576}, "sites": [["Ca", "2g", 0, 0.5, 0.2612], ["Rh", "1a", 0, 0, 0], ["Rh", "2g", 0, 0.5, 0.6167], ["Ir", "1b", 0.5, 0.5, 0], ["P", "1c", 0.5, 0.5, 0.5], ["P", "1d", 0, 0, 0.5], ["P", "2g", 0, 0.5, 0.8632]], "relaxed_in": "r²SCAN", "starting_structure": "a calculated one from the Alexandria database"}, "values": {"mean_charges_e": {"Ca": 1.4, "Rh": -0.38, "Ir": -0.49, "P": -0.29}, "charges_of_unlike_sites_e": {"Rh1": -0.2, "Rh2": -0.48, "P1": -0.25, "P2": -0.25, "P3": -0.34}, "mean_basin_volumes_Å3": {"Ca": 12.4, "Rh": 17.3, "Ir": 19.9, "P": 15.9}}, "ground_state": {"method": "r²SCAN", "program": "our DFT code", "energy_above_hull_meV_per_atom": 88, "magnetic_order": "none"}, "run_times": {"this_property": ["Our DFT code, r²SCAN single point with Bader charges (10 atoms, 576 k-points): 34 s on 4 vCPUs (AMD EPYC)."]}}